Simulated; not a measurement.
{"step": "Zn(C2H5)2* → Zn(C2H5)* + C2H5*", "covered_by": "N(CH3)2*, 4 in the cell, or 3.6 a nm²", "face": "Mo(110)", "about": "Part of a network of reactions for the thermal atomic layer deposition of Mo on itself. The slab was cut from the crystal at rev-vdW-DF2's lattice (a = 3.149 Å), and is 6.7 Å thick, with its lowest 50% of atoms held. In rev-vdW-DF2's tests of this slab with Cl, CO and an adatom, a finer k-mesh than the energies' moved an energy of adsorption by up to 0.03 eV (1.5%), a wider cell (where the site was the same) by 0.02 eV (0.8%), and more held layers by 0.02 eV (0.9%), where the percentages are of those energies' mean size. ", "method": "Plane-wave PAW DFT in our DFT code. rev-vdW-DF2 made the structures and vibrations, from starts that learned potentials proposed, and r²SCAN+rVV10, optB88-vdW and RPBE are single points on those structures. optB88-vdW is close kin to rev-vdW-DF2, so their agreement shows little. RPBE has no dispersion, so it binds large fragments too weakly, to the slab and to each other. A star marks what is adsorbed. Energies are electronic, with no zero-point energy unless they say so. PET-MAD ran with D3 dispersion. The slab is Mo64, with its lowest 32 atoms held, in a cell of 1.12 nm² by 25 Å, with a dipole correction. Its k-mesh is 2×2 shifted for structures and 3×3 for energies, which are extrapolated from a Gaussian smearing of 0.2 eV. Each energy had a search for lower electronic states. rev-vdW-DF2's also tested for a magnet, and the other methods have spin only where it found one. In a bond or a structure the slab's atoms are marked (s) and the layer's (l), and z is from the slab's highest atom under the layer alone. Atoms count as bonded within 1.22 times the sum of their covalent radii plus 0.1 Å, and hollows of different stacking aren't told apart. Wavenumbers are with the slab held still, so by the reduced mass the stretch of a bond to one of its atoms is too low, by up to about half where that atom is much the lighter. The layer is held still too, so the stretch of a heavy atom's bond to one of its light atoms can be several times too low. The layer's copies are spectators, and whatever the equation names is added to them. Every structure has that same count, which stay whole on the slab but are arranged anew, and its energy is taken against the layer alone, as its own search arranged it, which needn't be the lowest way. What is added can squeeze the spectators into the rest of a small cell, which can cost more than on a wide face at this coverage. Only a metal atom that is added, bare or in a complex, may bond to spectators, and not if one of its ligands is their like. Any other bond to one counts as another species, and so as another step. Whether such a layer would form, or last at a process's temperature, isn't tested here. Each reactant and product is at its lowest found, in a cell of its own with the whole layer. But Zn(C2H5)2* was sought by landing the free molecule, so a lower form may lie behind a barrier. A path may pass through such a form, and the values still count from the given one.", "the_layer_alone_in_rev-vdW-DF2": {"copies_by_their_bonds": {"N to 2 Mo": 4}}, "search": "The learned potential PET-MAD began 18 scans and 40 guesses with the bonds half made, tried tops in 64 further arrangements of the spectators, and refined the lowest. DFT tried 3 of its lowest paths, and a lower one may exist. Moves between sites, of the spectators too, are taken to be faster than the step.", "known_errors": ["Against 15 barriers of small molecules on Ru, Rh, Ir and NiAl, derived from measurements (three are those of functionals that match molecular beams, one of them RPBE), the mean absolute error was 0.41 eV (46% of the mean size) in rev-vdW-DF2, 0.50 (55%) in r²SCAN+rVV10, 0.35 (39%) in optB88-vdW and 0.16 (18%) in RPBE. On average rev-vdW-DF2 put the 7 from the gas 0.56 eV (77%) too low, the 5 splittings on the surface 0.29 eV (31%) too low and the 3 recombinations 0.28 eV (22%) too high. In rev-vdW-DF2, 29 differences between them of over 0.2 eV (0.87 on average) were 58% off, and 86% had the right sign. So rev-vdW-DF2 missed our pass mark (0.2 eV and 25%, with differences under 50% off and 85% right in sign). RPBE met it. Trends between faces are barely tested. No measured case had a halogen, a precursor or a large ligand, or was on Mo or a silicide.", "In all 26 whole reactions that were checked against tabulated enthalpies (of metal halides, carbonyls and RuO₄), all four methods put the way from the gaseous precursor to the film too far uphill, by a mean 1.6 to 1.9 eV a molecule (47% to 57% of the mean size). Their spread doesn't show this error, and how it's shared among the steps is unknown.", "That check is of clean faces. Among spectators only two values were checked, water's binding among O on Ru and CO's barrier to burning among O on Rh (with 0.44 of a layer, against the measured 0.5), and the mean absolute error was 0.18 eV (20% of the mean size) in rev-vdW-DF2, 0.33 (37%) in r²SCAN+rVV10, 0.18 (21%) in optB88-vdW and 0.27 (30%) in RPBE. These are too few for a pass.", "A lower arrangement may exist. A fragment that is no step's reactant has seldom had such a start.", "Of 161 random states and tops on covered faces, a search twice as long from another seed found one lower by over 0.1 eV for 29 (18%), by 1.12 eV at most, and only a higher one for 25. It found one for 1 of the 2 that had none.", "In 14 random cases with no spin in the narrower cells, VASP's r²SCAN+rVV10 gave the saddles' heights over their two ends within 0.008 eV of this program's on average (1.0% of their mean size), and 0.04 eV at worst."], "outcome": "On the lowest proposed path DFT found no saddle, and its start relaxed straight to the products. The top is no stationary point: DFT relaxed it with its reacting coordinates held where PET-MAD's path was highest, and with springs on any other bond within the adsorbate that was about to part.", "entrance": "PET-MAD pressed the molecule through the layer onto the slab and lifted it off in several ways, and DFT relaxed only the highest point of the lowest one or two, with the height of its centre held and springs that keep its bonds from stretching far, which can raise it. A point whose layer then moved by over 0.8 Å is passed over, so the easiest way in may be lower. It lay 5.2 Å from the slab, and at -0.16 eV against the free molecule in rev-vdW-DF2. So no clear barrier over the gas was seen, but the potential may hide one further in.", "in_rev-vdW-DF2": {"apart": {"Zn(C2H5)2*": "Zn to 4 Mo; C to 1 Mo"}, "along_the_path": {"top": {"eV_against_the_top_on_the_structures_mesh": 0.0, "parting_Zn1–C9_Å": 2.41, "bonded": "Zn to 3 Mo; C to 1 Mo"}, "after": {"eV_against_the_top_on_the_structures_mesh": -0.46, "parting_Zn1–C9_Å": 3.77, "bonded": "Zn to 2 Mo; C to 2 Mo; H to 1 Mo"}}, "at_the_top": {"bonds_to_the_slab_Å": {"Zn1–Mo(s)": [2.65, 2.69, 3.0], "C9–Mo(s)": [2.37]}, "own_bonds_Å": {"Zn1–C2": 2.0, "C2–C5": 1.53, "Zn1–C9": 2.41, "C9–C12": 1.53}, "bader_charge_e": -0.53, "bader_charges_e": {"Zn1": 0.34, "C2": -0.27, "C5": 0.04, "C9": -0.37, "C12": 0.02}, "work_function_eV": {"the_layer_alone": 3.21, "with_it": 3.5}, "wavenumbers_cm-1": "99i 44 63 82 84 114 140 149 182 221 231 238 279 332 443 478 596 835 890 921 923 971 983 1117 1132 1182 1209 1344 1348 1363 1402 1439 1441 1445 1446 2652 2877 2893 2900 2927 2946 2958 2971 2979 3004", "to_the_nearest_spectators_Å": ["H11–H(l) 2.09", "H15–H(l) 2.16", "H3–H(l) 2.39"], "structure_Å": "Zn1 0.00 0.00 2.16; C2 0.11 -0.85 3.96; H3 -0.26 -1.88 3.83; H4 -0.58 -0.37 4.68; C5 1.54 -0.87 4.51; H6 1.63 -1.47 5.44; H7 1.90 0.14 4.74; H8 2.24 -1.31 3.78; C9 -0.01 2.41 2.36; H10 0.26 3.47 2.10; H11 0.90 2.11 2.92; C12 -1.19 2.45 3.34; H13 -2.10 2.78 2.84; H14 -1.40 1.48 3.81; H15 -0.98 3.15 4.18; Mo(s) -1.73 -0.82 -0.15; Mo(s) 1.02 -0.86 -0.13; Mo(s) 0.06 1.73 0.09; H(l) 2.63 2.51 1.83; H(l) -2.05 4.94 3.57; H(l) -2.32 -2.77 2.99"}}, "notes": ["Where a top lies below the reactants or the products, the barrier is only the rise to the higher of those.", "In RPBE the reactant lies above the free molecule at this structure, so barriers and rates from that state mean little there."], "doubts": ["Some of these results are doubtful; see the notes after them."], "notes_on_the_results": {"doubts": ["In rev-vdW-DF2 4 of 6 starts of Zn(C2H5)2* didn't stay as they were. The lowest of those became Zn(C2H5)* + C2H5*, 0.74 eV below the given state, which may be short-lived.", "In rev-vdW-DF2 1 of 5 starts of Zn(C2H5)2* on the clean face didn't stay as they were. The lowest of those became Zn(C2H5)* + C2H5*, 0.85 eV below the given state, which may be short-lived.", "On PET-MAD 19 of 112 starts of Zn(C2H5)2* on the clean face broke up, so it may split as it lands. Its state is only the lowest that stayed whole.", "Another path has a saddle in rev-vdW-DF2, at +0.34 eV from this top."]}, "run_times": ["a search for a fragment's layers with the learned potential PET-MAD (136 atoms): 2,316 s on 16 vCPUs (AMD EPYC).", "anneals by molecular dynamics, and relaxations with a learned potential, and not DFT (100 atoms): 126 s on one shared H100.", "relaxations with a learned potential, and not DFT (100 atoms): 2 s on one shared H100.", "rev-vdW-DF2 relaxation of a slab in our DFT code, 5 runs (100 atoms): 68 to 205 s each on 16 vCPUs (AMD EPYC, Intel Xeon).", "rev-vdW-DF2 single point on a slab in our DFT code, with a search for lower electronic states, 3 runs (100 to 115 atoms): 123 to 908 s each on 16 vCPUs (AMD EPYC, Intel Xeon).", "a search for a fragment's poses with the learned potential PET-MAD (79 atoms): 769 s on 16 vCPUs (AMD EPYC).", "a search for a step's saddles with the learned potential PET-MAD, 2 runs (79 to 115 atoms): 1,329 to 1,385 s each on 16 vCPUs (AMD EPYC).", "a search for a fragment's poses among spectators with the learned potential PET-MAD (115 atoms): 979 s on 16 vCPUs (AMD EPYC).", "rev-vdW-DF2 search for a saddle and its ends in our DFT code, with the learned potential PET-MAD choosing the steps (115 atoms): 1,408 s on 16 vCPUs (Intel Xeon).", "r²SCAN+rVV10 single point on a slab in our DFT code, with a search for lower electronic states, 2 runs (100 to 115 atoms): 133 to 230 s each on 16 vCPUs (AMD EPYC).", "optB88-vdW single point on a slab in our DFT code, with a search for lower electronic states, 2 runs (100 to 115 atoms): 53 to 58 s each on 16 vCPUs (AMD EPYC).", "RPBE single point on a slab in our DFT code, with a search for lower electronic states, 2 runs (100 to 115 atoms): 39 to 143 s each on 16 vCPUs (AMD EPYC, Intel Xeon).", "rev-vdW-DF2 force constants of an adsorbate by finite differences in our DFT code, 3 runs (115 atoms): 453 to 806 s each on 16 vCPUs (AMD EPYC)."]}